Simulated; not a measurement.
{"formula": "Ta2C", "space_group": "P-3m1", "property": "relaxed structure and ground state", "method": {"name": "r²SCAN+rVV10", "program": "dft", "spin_orbit_shift_from": {"band gap": "r²SCAN+rVV10+SOC", "formation energy": "r²SCAN+rVV10+SOC"}, "in_general": "The crystal is relaxed with density functional theory in a plane-wave PAW code, using r²SCAN+rVV10, with spin. That is r²SCAN, a meta-GGA functional, with the nonlocal rVV10 term for dispersion forces. DFT starts from a learned potential's guess (PET-MAD or PET-OMat) where that lies near the starting structure, and from the starting structure too where the guess goes far. A few collinear magnetic orders are tried wherever a moment survives, and the relaxation keeps the starting symmetry unless such an order lowers it. All this is at 0 K, for perfectly ordered crystals, without zero-point energy, spin–orbit coupling or a Hubbard U."}, "values": {"volume_Å3_per_atom": 13.71, "density_g_per_cm3": 15.09, "formation_energy_eV_per_atom": -0.716, "cohesive_energy_eV_per_atom": 8.85, "band_gap_eV": 0.0, "formation_energy_with_spin_orbit_eV_per_atom": -0.73, "band_gap_with_spin_orbit_eV": 0.0, "magnetic_order": "none"}, "structure": {"cell": {"a": 3.103, "c": 4.932}, "sites": [["Ta", "2d", "1/3", "2/3", 0.2539], ["C", "1a", 0, 0, 0]], "relaxed_in": "r²SCAN+rVV10", "starting_structure": "a measured one from the Crystallography Open Database", "before_relaxation": {"space_group": "P-3m1", "cell": {"a": 3.106, "c": 4.946}, "sites": [["Ta", "2d", "1/3", "2/3", 0.252], ["C", "1a", 0, 0, 0]]}}, "measured": ["Measured at an unlisted temperature: a = 3.106 Å and c = 4.946 Å (Zeitschrift für Kristallographie - New Crystal Structures 216, 329, 2001; COD 8101059). The relaxed volume is 0.5% smaller. In the measured cell, the relaxed fractional coordinates put every atom within 0.01 Å of its measured place."], "notes_on_the_results": {"notes": ["Relaxed Ta₂C: space group P-3m1, 3 atoms in the primitive cell, 13.71 Å³ per atom, 15.09 g/cm³", "Neighbours: Ta has 3 C at 2.19 Å and 12 Ta (3 at 3.02, 3 at 3.08 and 6 at 3.10 Å). C has 6 Ta at 2.19 Å [CTa₆ octahedron].", "Formation energy: −0.716 eV per atom, from bcc Ta (space group Im-3m) and graphite (space group P6_3/mmc).", "Cohesive energy: 8.85 eV per atom, from free atoms. The elements' own are Ta 8.34, C 7.71. The calculated values leave out spin–orbit coupling.", "Magnetism: no moments. No lower state came from starting with parallel spins.", "Band gap (r²SCAN+rVV10): none, so it is a metal. Its electrons could fill whole bands, but these overlap the next by at least 0.85 eV. The density of states at the Fermi level, averaged over about 0.1 eV, is 0.21 per eV per atom.", "In r²SCAN+rVV10 it is a metal with spin–orbit coupling and without it. The coupling lowers the density of states at the Fermi level by 0.02 per eV per atom, to 0.19.", "In r²SCAN+rVV10 the coupling lowers the formation energy by 0.014 eV per atom, to −0.730."]}, "run_times": {"this_calculation": ["r²SCAN+rVV10 single point, 4 runs (3 atoms): from 4 s (847 k-points, light settings) to 7 s (847 k-points, spin-polarised, light settings) on 4 vCPUs (Intel Xeon), summing to 23 s.", "r²SCAN+rVV10 relaxation (3 atoms, 1,125 k-points, 6 steps): 10 s on 4 vCPUs (Intel Xeon).", "r²SCAN+rVV10 relaxation (3 atoms, 6,174 k-points, 5 steps): 9 s on 16 vCPUs (AMD EPYC).", "r²SCAN+rVV10 single point with band energies (3 atoms, 1,352 k-points, bands at 540 k-points): 12 s on 4 vCPUs (Intel Xeon).", "r²SCAN+rVV10 single point with density of states (3 atoms, 3,600 k-points): 11 s on 4 vCPUs (Intel Xeon).", "r²SCAN+rVV10+SOC single point with density of states (3 atoms, 3,600 k-points): 7 s on 16 vCPUs (AMD EPYC).", "Together these used 8.0 vCPU-minutes."]}}